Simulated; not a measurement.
{"material": "amorphous Ga₀.₈Hf₀.₂O₁.₆ on Ge", "family": "amorphous insulators on silicon, germanium and other cubic channels", "design": {"channel": "Ge", "host": "Ga", "guest": "Hf", "share": 0.2, "nitrogen": 0}, "what": "one periodic stack of amorphous Ga₀.₈Hf₀.₂O₁.₆ and Ge(001), with two interfaces", "formula": "Ga44Hf11Ge88O104", "method": "A stack is periodic, with two abrupt interfaces on Ge(001), and has no native oxide, interlayer, hydrogen or fixed charge. The insulator has just enough extra anions to take the electrons of the faces' cut bonds. The insulator was melted and quenched between the faces by the learned potential PET-MAD, with every mass set to 25 u, under restraints that keep the channel whole, its back bonds free of anions, the anions apart and the film unpolarised. Then r²SCAN relaxed it for up to about eight steps at one k-point, with the channel's inner planes held, and lined up the two sides by the potentials at their atoms. The insulator's edges are medians over 6 cells of the glass alone, which PET-MAD quenched and r²SCAN relaxed. They are from PBE0 with 1/ε∞ of exact exchange, in one snapshot of PET-MAD's zero-point and 300 K vibrations. The channel's edges are HSE06's at r²SCAN's lattice, with the valence edge raised as spin–orbit coupling raises r²SCAN's. The code is our DFT code, but for the channel's lattice and spin–orbit shift and the glass's ε∞, which are VASP's.", "check_against_measurements": {"summary": "This method failed its check, against internal photoemission from one group on 12 channels and photoemission from seven groups on silicon. Between channels, a change in the insulator's conduction edge over the channel's valence edge was 0.68 eV off (root mean square), where 0.5 was allowed and predicting no change gives 0.70. A change of insulator was 0.69 eV off for electrons, against 0.64, and 0.87 for holes, against 0.92. Without silica, both were about twice as far off as predicting no change. Against internal photoemission, the conduction edges of insulators other than silica lay 0.5 eV too low on silicon, on average, and 0.5 eV too high on germanium. Barriers for holes were 0.7 eV too high on average, and Al₂O₃'s and HfO₂'s on silicon 0.9 to 2.3 eV too high. Nine of the alloy channels weren't compared, SiGe among them. The channel's gap, which the barrier for electrons subtracts, is unchecked, as are the density, the permittivity and the bonds.", "properties": {}}, "caveats": ["The potential feels no long-range field, and it sets where the ions near the interface end up, and so the interface's dipole. Melting eight pairs again in r²SCAN moved their mean barriers by up to 0.7 eV, and the standard errors leave that out.", "A stack has a gap if r²SCAN gives it over 0.3 eV at its one k-point. The others are averaged in, and the mean is unsound if they are the majority.", "By our own rule, a cell is partly crystallised if its cations' strongest Bragg peak is over half a perfect crystal's. Glassy ones have 0.15 to 0.4 of it, and some lie between.", "The hybrid's gaps of these glasses can miss those of real films by about 2 eV either way. Silica's is 9.9 eV against a measured 8.9 (Afanas'ev and Stesmans, 2000)."], "this_stack": {"electron_barrier_ev": 1.285, "hole_barrier_ev": 3.173, "r2scan_gap_at_one_k_point_ev": 0.845}, "mean_of_all_stacks": {"electron_barrier_ev": 0.815, "hole_barrier_ev": 3.643, "percent_with_a_gap": 90.0}, "partly_crystallised": false, "strongest_bragg_peak_of_the_cations": 0.182, "mean_atom_of_the_channel_faces": {"bonds_to_insulator_anions": 2.0, "bonds_to_insulator_cations": 0.0, "bonds_along_the_face": 0.0, "share_with_under_four_bonds": 0.0}, "largest_force_left_ev_angstrom": 0.168, "quench_ps": 14.4, "structure_from_learned_potential": {"lattice_angstrom": [[11.361, 0.0, 0.0], [0.0, 11.361, 0.0], [0.0, 0.0, 33.498]], "sites_fractional": [["Ge", 0.9732, 0.9745, 0.4254], ["Ge", 0.284, 0.2808, 0.429], ["Ge", 0.0126, 0.5029, 0.4271], ["Ge", 0.2302, 0.708, 0.4255], ["Ge", 0.5149, 0.0021, 0.4226], ["Ge", 0.7297, 0.2316, 0.4262], ["Ge", 0.4948, 0.4857, 0.4178], ["Ge", 0.7663, 0.7612, 0.4274], ["Ge", 0.1296, 0.3702, 0.3846], ["Ge", 0.37, 0.1236, 0.3852], ["Ge", 0.1235, 0.8647, 0.3865], ["Ge", 0.3698, 0.6178, 0.3791], ["Ge", 0.6278, 0.3677, 0.3792], ["Ge", 0.872, 0.119, 0.3835], ["Ge", 0.6296, 0.8661, 0.3815], ["Ge", 0.8772, 0.6202, 0.3847], ["Ge", 0.9999, 0.2475, 0.3421], ["Ge", 0.2459, 0.9956, 0.3426], ["Ge", 0.9987, 0.7481, 0.341], ["Ge", 0.2452, 0.4938, 0.3385], ["Ge", 0.4965, 0.2432, 0.3396], ["Ge", 0.7479, 0.9988, 0.3393], ["Ge", 0.4975, 0.7475, 0.3399], ["Ge", 0.7524, 0.4998, 0.3404], ["Ge", 0.125, 0.125, 0.2968], ["Ge", 0.375, 0.375, 0.2968], ["Ge", 0.125, 0.625, 0.2968], ["Ge", 0.375, 0.875, 0.2968], ["Ge", 0.625, 0.125, 0.2968], ["Ge", 0.875, 0.375, 0.2968], ["Ge", 0.625, 0.625, 0.2968], ["Ge", 0.875, 0.875, 0.2968], ["Ge", 0.0, 0.0, 0.2544], ["Ge", 0.25, 0.25, 0.2544], ["Ge", 0.0, 0.5, 0.2544], ["Ge", 0.25, 0.75, 0.2544], ["Ge", 0.5, 0.0, 0.2544], ["Ge", 0.75, 0.25, 0.2544], ["Ge", 0.5, 0.5, 0.2544], ["Ge", 0.75, 0.75, 0.2544], ["Ge", 0.125, 0.375, 0.212], ["Ge", 0.375, 0.125, 0.212], ["Ge", 0.125, 0.875, 0.212], ["Ge", 0.375, 0.625, 0.212], ["Ge", 0.625, 0.375, 0.212], ["Ge", 0.875, 0.125, 0.212], ["Ge", 0.625, 0.875, 0.212], ["Ge", 0.875, 0.625, 0.212], ["Ge", 0.0, 0.25, 0.1696], ["Ge", 0.25, 0.0, 0.1696], ["Ge", 0.0, 0.75, 0.1696], ["Ge", 0.25, 0.5, 0.1696], ["Ge", 0.5, 0.25, 0.1696], ["Ge", 0.75, 0.0, 0.1696], ["Ge", 0.5, 0.75, 0.1696], ["Ge", 0.75, 0.5, 0.1696], ["Ge", 0.125, 0.125, 0.1272], ["Ge", 0.375, 0.375, 0.1272], ["Ge", 0.125, 0.625, 0.1272], ["Ge", 0.375, 0.875, 0.1272], ["Ge", 0.625, 0.125, 0.1272], ["Ge", 0.875, 0.375, 0.1272], ["Ge", 0.625, 0.625, 0.1272], ["Ge", 0.875, 0.875, 0.1272], ["Ge", 0.0014, 0.0048, 0.0849], ["Ge", 0.2448, 0.2563, 0.0829], ["Ge", 0.9992, 0.5077, 0.0817], ["Ge", 0.2525, 0.7466, 0.0845], ["Ge", 0.497, 0.0059, 0.0829], ["Ge", 0.7558, 0.2447, 0.0845], ["Ge", 0.5022, 0.5039, 0.0837], ["Ge", 0.7496, 0.7473, 0.0825], ["Ge", 0.1303, 0.3897, 0.0385], ["Ge", 0.3665, 0.1312, 0.0395], ["Ge", 0.1221, 0.872, 0.0457], ["Ge", 0.3899, 0.6405, 0.0399], ["Ge", 0.6311, 0.3719, 0.0447], ["Ge", 0.8931, 0.1379, 0.0398], ["Ge", 0.6265, 0.8799, 0.0424], ["Ge", 0.8773, 0.6324, 0.0356], ["Ge", 0.9933, 0.2894, 0.9921], ["Ge", 0.2539, 0.9809, 0.0023], ["Ge", 0.9812, 0.7933, 0.9957], ["Ge", 0.2802, 0.5036, 0.9986], ["Ge", 0.4845, 0.2785, 0.9997], ["Ge", 0.7694, 0.9955, 0.0058], ["Ge", 0.4874, 0.7924, 0.9931], ["Ge", 0.7646, 0.4771, 0.9992], ["O", 0.6171, 0.389, 0.7902], ["Ga", 0.1556, 0.7039, 0.8304], ["O", 0.4997, 0.8372, 0.8493], ["Ga", 0.0943, 0.0366, 0.5109], ["Ga", 0.1002, 0.9745, 0.8002], ["O", 0.33, 0.7473, 0.4631], ["O", 0.3928, 0.9482, 0.7527], ["O", 0.2402, 0.7754, 0.7161], ["Ga", 0.4682, 0.3133, 0.7914], ["O", 0.2982, 0.761, 0.6442], ["Ga", 0.5471, 0.0515, 0.8485], ["O", 0.5543, 0.2047, 0.828], ["Ga", 0.6131, 0.4252, 0.729], ["Ga", 0.3909, 0.4473, 0.5603], ["Ga", 0.9397, 0.813, 0.8366], ["O", 0.0935, 0.3547, 0.7987], ["O", 0.3744, 0.5623, 0.6912], ["O", 0.2945, 0.8101, 0.9051], ["O", 0.379, 0.9027, 0.9835], ["O", 0.2529, 0.0234, 0.4983], ["Ga", 0.1079, 0.7558, 0.7511], ["Ga", 0.3111, 0.2362, 0.6194], ["O", 0.947, 0.1301, 0.5967], ["Hf", 0.6939, 0.3153, 0.838], ["O", 0.5167, 0.0251, 0.904], ["O", 0.9982, 0.8448, 0.6175], ["O", 0.058, 0.7908, 0.9512], ["Ga", 0.5166, 0.0333, 0.6511], ["Ga", 0.3341, 0.9034, 0.6231], ["O", 0.0838, 0.2626, 0.9512], ["Hf", 0.2419, 0.98, 0.713], ["Ga", 0.5943, 0.5253, 0.6225], ["O", 0.6979, 0.9794, 0.8434], ["O", 0.5054, 0.954, 0.473], ["O", 0.1958, 0.6224, 0.7797], ["O", 0.6848, 0.0775, 0.9727], ["O", 0.6222, 0.7134, 0.5458], ["Hf", 0.1121, 0.7583, 0.6571], ["Ga", 0.7366, 0.8136, 0.5209], ["Ga", 0.6549, 0.8218, 0.8272], ["Ga", 0.3552, 0.4014, 0.703], ["O", 0.6671, 0.1887, 0.5563], ["O", 0.74, 0.2563, 0.4798], ["Ga", 0.4515, 0.8663, 0.9043], ["O", 0.9191, 0.5294, 0.6663], ["Ga", 0.638, 0.7045, 0.7447], ["O", 0.7896, 0.6382, 0.753], ["O", 0.5291, 0.7717, 0.7074], ["Hf", 0.6179, 0.1022, 0.5053], ["O", 0.8703, 0.8686, 0.4452], ["Hf", 0.8014, 0.3958, 0.6636], ["O", 0.161, 0.7115, 0.5222], ["Ga", 0.5413, 0.9251, 0.7302], ["O", 0.4084, 0.7202, 0.7811], ["Hf", 0.5393, 0.4452, 0.9285], ["O", 0.4002, 0.459, 0.817], ["Ga", 0.2909, 0.1831, 0.5227], ["O", 0.9819, 0.2345, 0.8703], ["O", 0.1299, 0.1726, 0.5404], ["Ga", 0.3254, 0.6021, 0.6388], ["O", 0.7996, 0.7406, 0.8394], ["O", 0.2833, 0.5248, 0.5911], ["O", 0.7314, 0.2694, 0.6234], ["O", 0.862, 0.8894, 0.9827], ["O", 0.7671, 0.3975, 0.7209], ["Ga", 0.8169, 0.2108, 0.5803], ["O", 0.9548, 0.0018, 0.9017], ["O", 0.5309, 0.4109, 0.5867], ["O", 0.5888, 0.5379, 0.4543], ["O", 0.4021, 0.4074, 0.9795], ["O", 0.626, 0.6449, 0.817], ["O", 0.9019, 0.312, 0.5484], ["O", 0.8326, 0.2171, 0.8163], ["Ga", 0.3868, 0.9493, 0.5123], ["Ga", 0.2813, 0.6488, 0.9134], ["O", 0.2121, 0.5877, 0.8654], ["Hf", 0.0336, 0.7596, 0.5582], ["O", 0.204, 0.1414, 0.7236], ["O", 0.3662, 0.9974, 0.6678], ["O", 0.5195, 0.7655, 0.9422], ["Ga", 0.4864, 0.5847, 0.7991], ["O", 0.188, 0.0764, 0.8846], ["Ga", 0.0585, 0.2501, 0.5827], ["O", 0.5435, 0.2672, 0.9478], ["O", 0.2855, 0.3498, 0.6573], ["O", 0.2122, 0.382, 0.7316], ["O", 0.7509, 0.5301, 0.6103], ["O", 0.0117, 0.0608, 0.4659], ["O", 0.45, 0.1047, 0.5266], ["Ga", 0.1316, 0.4834, 0.7676], ["O", 0.8388, 0.4512, 0.8268], ["O", 0.102, 0.9239, 0.7492], ["O", 0.4721, 0.1736, 0.624], ["O", 0.4717, 0.3366, 0.7335], ["O", 0.328, 0.2414, 0.7978], ["O", 0.3993, 0.5258, 0.9024], ["O", 0.1345, 0.6939, 0.6006], ["Ga", 0.51, 0.7692, 0.5808], ["O", 0.171, 0.0126, 0.9607], ["O", 0.0754, 0.3846, 0.6121], ["O", 0.0071, 0.7259, 0.7075], ["O", 0.6597, 0.5189, 0.9622], ["Ga", 0.8251, 0.5787, 0.5649], ["O", 0.0133, 0.4835, 0.732], ["O", 0.3907, 0.0262, 0.8329], ["O", 0.2215, 0.581, 0.9582], ["O", 0.9473, 0.3, 0.6725], ["O", 0.3314, 0.2928, 0.5643], ["Ga", 0.6053, 0.5942, 0.5044], ["O", 0.4996, 0.9089, 0.6101], ["Hf", 0.1082, 0.921, 0.9131], ["O", 0.9336, 0.4262, 0.4633], ["O", 0.62, 0.1172, 0.4408], ["O", 0.4042, 0.3768, 0.4396], ["Ga", 0.8354, 0.3784, 0.5033], ["O", 0.0654, 0.7911, 0.8703], ["O", 0.4854, 0.6417, 0.6147], ["Ga", 0.9096, 0.5974, 0.7166], ["Ga", 0.9549, 0.3257, 0.8244], ["Ga", 0.7831, 0.5955, 0.8098], ["Ga", 0.3795, 0.8755, 0.8056], ["O", 0.1677, 0.1648, 0.6195], ["Ga", 0.1934, 0.2365, 0.7666], ["Ga", 0.3044, 0.4482, 0.8621], ["O", 0.2444, 0.2618, 0.4778], ["Hf", 0.0805, 0.002, 0.6072], ["Ga", 0.3847, 0.6992, 0.7239], ["O", 0.6384, 0.8511, 0.7708], ["O", 0.1546, 0.5662, 0.6581], ["Ga", 0.3152, 0.6881, 0.5145], ["O", 0.2493, 0.2989, 0.8744], ["O", 0.2379, 0.9577, 0.5855], ["O", 0.1427, 0.9393, 0.6635], ["O", 0.6085, 0.0224, 0.6941], ["O", 0.0318, 0.9385, 0.5478], ["O", 0.8711, 0.3805, 0.9765], ["Ga", 0.1177, 0.2186, 0.9006], ["O", 0.1444, 0.1248, 0.8066], ["O", 0.9477, 0.9684, 0.8209], ["O", 0.5459, 0.5686, 0.746], ["O", 0.0123, 0.723, 0.7974], ["O", 0.7411, 0.505, 0.5225], ["Hf", 0.08, 0.4062, 0.6769], ["O", 0.8539, 0.7383, 0.5469], ["O", 0.6107, 0.4459, 0.6692], ["O", 0.4287, 0.5626, 0.5224], ["O", 0.1256, 0.6022, 0.4445], ["Hf", 0.86, 0.0851, 0.8608], ["Ga", 0.6233, 0.1308, 0.9276], ["Ga", 0.2764, 0.1443, 0.8415], ["O", 0.6244, 0.4138, 0.881], ["Ga", 0.5852, 0.2625, 0.5985], ["O", 0.9861, 0.5694, 0.563], ["O", 0.3988, 0.8114, 0.5412], ["O", 0.708, 0.9681, 0.5209], ["Ga", 0.1142, 0.533, 0.5965], ["O", 0.7035, 0.7286, 0.4748], ["O", 0.2178, 0.8546, 0.8147], ["O", 0.722, 0.1784, 0.8869]]}, "structure_after_r2scan": {"lattice_angstrom": [[11.361, 0.0, 0.0], [0.0, 11.361, 0.0], [0.0, 0.0, 33.498]], "sites_fractional": [["Ge", 0.9691, 0.9818, 0.4231], ["Ge", 0.2799, 0.2784, 0.4292], ["Ge", 0.0066, 0.505, 0.4266], ["Ge", 0.2186, 0.7146, 0.4272], ["Ge", 0.5106, 0.9996, 0.4196], ["Ge", 0.7202, 0.2291, 0.4259], ["Ge", 0.4847, 0.4854, 0.4164], ["Ge", 0.7691, 0.7638, 0.4255], ["Ge", 0.1271, 0.3718, 0.3857], ["Ge", 0.3668, 0.1239, 0.3848], ["Ge", 0.1199, 0.87, 0.3861], ["Ge", 0.362, 0.6227, 0.3808], ["Ge", 0.6239, 0.3707, 0.3796], ["Ge", 0.8663, 0.1241, 0.3825], ["Ge", 0.6285, 0.8653, 0.3807], ["Ge", 0.8751, 0.6208, 0.3839], ["Ge", 0.9996, 0.2492, 0.3413], ["Ge", 0.2455, 0.9957, 0.3414], ["Ge", 0.9984, 0.7482, 0.3404], ["Ge", 0.2438, 0.4946, 0.3387], ["Ge", 0.4964, 0.2431, 0.3394], ["Ge", 0.7467, 0.9987, 0.3385], ["Ge", 0.4949, 0.7459, 0.3395], ["Ge", 0.7512, 0.4988, 0.3396], ["Ge", 0.125, 0.125, 0.2968], ["Ge", 0.375, 0.375, 0.2968], ["Ge", 0.125, 0.625, 0.2968], ["Ge", 0.375, 0.875, 0.2968], ["Ge", 0.625, 0.125, 0.2968], ["Ge", 0.875, 0.375, 0.2968], ["Ge", 0.625, 0.625, 0.2968], ["Ge", 0.875, 0.875, 0.2968], ["Ge", 0.0, 0.0, 0.2544], ["Ge", 0.25, 0.25, 0.2544], ["Ge", 0.0, 0.5, 0.2544], ["Ge", 0.25, 0.75, 0.2544], ["Ge", 0.5, 0.0, 0.2544], ["Ge", 0.75, 0.25, 0.2544], ["Ge", 0.5, 0.5, 0.2544], ["Ge", 0.75, 0.75, 0.2544], ["Ge", 0.125, 0.375, 0.212], ["Ge", 0.375, 0.125, 0.212], ["Ge", 0.125, 0.875, 0.212], ["Ge", 0.375, 0.625, 0.212], ["Ge", 0.625, 0.375, 0.212], ["Ge", 0.875, 0.125, 0.212], ["Ge", 0.625, 0.875, 0.212], ["Ge", 0.875, 0.625, 0.212], ["Ge", 0.0, 0.25, 0.1696], ["Ge", 0.25, 0.0, 0.1696], ["Ge", 0.0, 0.75, 0.1696], ["Ge", 0.25, 0.5, 0.1696], ["Ge", 0.5, 0.25, 0.1696], ["Ge", 0.75, 0.0, 0.1696], ["Ge", 0.5, 0.75, 0.1696], ["Ge", 0.75, 0.5, 0.1696], ["Ge", 0.125, 0.125, 0.1272], ["Ge", 0.375, 0.375, 0.1272], ["Ge", 0.125, 0.625, 0.1272], ["Ge", 0.375, 0.875, 0.1272], ["Ge", 0.625, 0.125, 0.1272], ["Ge", 0.875, 0.375, 0.1272], ["Ge", 0.625, 0.625, 0.1272], ["Ge", 0.875, 0.875, 0.1272], ["Ge", 0.0014, 0.0049, 0.0852], ["Ge", 0.2461, 0.2548, 0.0832], ["Ge", 0.9998, 0.5063, 0.082], ["Ge", 0.2528, 0.7461, 0.0847], ["Ge", 0.4968, 0.0047, 0.0834], ["Ge", 0.7558, 0.2446, 0.0847], ["Ge", 0.5027, 0.5028, 0.0839], ["Ge", 0.7497, 0.7463, 0.0831], ["Ge", 0.1308, 0.3868, 0.0387], ["Ge", 0.3672, 0.1296, 0.0391], ["Ge", 0.1233, 0.873, 0.0461], ["Ge", 0.389, 0.6378, 0.0396], ["Ge", 0.6315, 0.3716, 0.0445], ["Ge", 0.8916, 0.1366, 0.0396], ["Ge", 0.6259, 0.8784, 0.043], ["Ge", 0.8772, 0.6311, 0.0358], ["Ge", 0.9933, 0.2871, 0.9928], ["Ge", 0.255, 0.98, 0.0024], ["Ge", 0.9813, 0.7932, 0.9974], ["Ge", 0.2796, 0.5003, 0.9988], ["Ge", 0.4853, 0.277, 0.0004], ["Ge", 0.7685, 0.9934, 0.0068], ["Ge", 0.4869, 0.7901, 0.9939], ["Ge", 0.765, 0.4753, 0.9995], ["O", 0.6198, 0.374, 0.7868], ["Ga", 0.1498, 0.6947, 0.83], ["O", 0.4944, 0.8274, 0.85], ["Ga", 0.0815, 0.0265, 0.5092], ["Ga", 0.0967, 0.9628, 0.8002], ["O", 0.2958, 0.7587, 0.4712], ["O", 0.3809, 0.9362, 0.7524], ["O", 0.2323, 0.7626, 0.7131], ["Ga", 0.4661, 0.3041, 0.7895], ["O", 0.2606, 0.7459, 0.6314], ["Ga", 0.5436, 0.0466, 0.8486], ["O", 0.55, 0.1992, 0.8278], ["Ga", 0.6088, 0.4228, 0.7278], ["Ga", 0.3749, 0.4325, 0.5609], ["Ga", 0.9352, 0.8054, 0.8382], ["O", 0.0873, 0.3451, 0.7968], ["O", 0.3752, 0.5553, 0.6895], ["O", 0.2924, 0.8031, 0.9059], ["O", 0.3792, 0.9, 0.9841], ["O", 0.2383, 0.0111, 0.4952], ["Ga", 0.0956, 0.7383, 0.7498], ["Ga", 0.2962, 0.2261, 0.6184], ["O", 0.9335, 0.1188, 0.5932], ["Hf", 0.6909, 0.3082, 0.8374], ["O", 0.5134, 0.0191, 0.9039], ["O", 0.9883, 0.8415, 0.6146], ["O", 0.0557, 0.7883, 0.9524], ["Ga", 0.5016, 0.0193, 0.6503], ["Ga", 0.32, 0.8904, 0.6207], ["O", 0.0804, 0.2576, 0.9512], ["Hf", 0.2278, 0.9635, 0.7116], ["Ga", 0.5756, 0.5133, 0.6228], ["O", 0.6932, 0.9731, 0.8436], ["O", 0.4935, 0.942, 0.469], ["O", 0.1846, 0.6113, 0.7774], ["O", 0.6802, 0.0687, 0.9727], ["O", 0.5993, 0.704, 0.541], ["Hf", 0.088, 0.7398, 0.6568], ["Ga", 0.7188, 0.8029, 0.5192], ["Ga", 0.6494, 0.8161, 0.828], ["Ga", 0.3505, 0.3943, 0.7012], ["O", 0.6499, 0.1771, 0.5551], ["O", 0.7311, 0.2547, 0.4788], ["Ga", 0.4492, 0.8599, 0.9049], ["O", 0.9161, 0.5244, 0.6623], ["Ga", 0.6323, 0.6995, 0.7463], ["O", 0.7852, 0.6394, 0.7554], ["O", 0.5216, 0.7632, 0.7083], ["Hf", 0.6017, 0.091, 0.5042], ["O", 0.8717, 0.8721, 0.4424], ["Hf", 0.7914, 0.3979, 0.6575], ["O", 0.1513, 0.6581, 0.5373], ["Ga", 0.5298, 0.917, 0.7302], ["O", 0.3984, 0.7101, 0.7816], ["Hf", 0.5393, 0.4395, 0.9288], ["O", 0.4024, 0.4486, 0.8172], ["Ga", 0.2809, 0.1659, 0.5216], ["O", 0.9809, 0.2275, 0.87], ["O", 0.1191, 0.1579, 0.5404], ["Ga", 0.3051, 0.5896, 0.6388], ["O", 0.7936, 0.7358, 0.841], ["O", 0.2683, 0.5185, 0.5892], ["O", 0.7184, 0.2618, 0.6211], ["O", 0.8611, 0.8866, 0.9842], ["O", 0.7678, 0.4324, 0.7164], ["Ga", 0.8015, 0.1994, 0.5779], ["O", 0.9545, 0.9971, 0.9017], ["O", 0.5161, 0.3993, 0.5866], ["O", 0.568, 0.5549, 0.4528], ["O", 0.4024, 0.4043, 0.98], ["O", 0.621, 0.6384, 0.8169], ["O", 0.8883, 0.3025, 0.5471], ["O", 0.8306, 0.2098, 0.8166], ["Ga", 0.3682, 0.9253, 0.5052], ["Ga", 0.2805, 0.6413, 0.9129], ["O", 0.2126, 0.5809, 0.8644], ["Hf", 0.0012, 0.7485, 0.5612], ["O", 0.1959, 0.1256, 0.7233], ["O", 0.3537, 0.975, 0.6673], ["O", 0.5183, 0.7611, 0.9429], ["Ga", 0.4808, 0.5787, 0.7995], ["O", 0.1869, 0.0704, 0.8843], ["Ga", 0.0419, 0.2446, 0.5801], ["O", 0.5416, 0.2619, 0.9482], ["O", 0.2823, 0.3475, 0.6543], ["O", 0.2138, 0.3688, 0.7314], ["O", 0.7341, 0.5224, 0.6096], ["O", 0.9989, 0.0647, 0.4656], ["O", 0.4349, 0.0877, 0.5236], ["Ga", 0.1257, 0.47, 0.7636], ["O", 0.8348, 0.4454, 0.8266], ["O", 0.0936, 0.9055, 0.7498], ["O", 0.4572, 0.1605, 0.6238], ["O", 0.4683, 0.3311, 0.7322], ["O", 0.3253, 0.2327, 0.7967], ["O", 0.3988, 0.5194, 0.9021], ["O", 0.0485, 0.6467, 0.6073], ["Ga", 0.4961, 0.7582, 0.5796], ["O", 0.1722, 0.0072, 0.9603], ["O", 0.069, 0.3889, 0.603], ["O", 0.9907, 0.7065, 0.7084], ["O", 0.6614, 0.5129, 0.9613], ["Ga", 0.8036, 0.5681, 0.5625], ["O", 0.0075, 0.4645, 0.728], ["O", 0.3889, 0.0186, 0.8321], ["O", 0.2203, 0.5726, 0.9574], ["O", 0.933, 0.2988, 0.6635], ["O", 0.3195, 0.278, 0.5638], ["Ga", 0.5806, 0.5749, 0.5053], ["O", 0.4874, 0.8948, 0.6099], ["Hf", 0.1079, 0.914, 0.9134], ["O", 0.9217, 0.4256, 0.4612], ["O", 0.612, 0.1131, 0.4404], ["O", 0.3999, 0.3744, 0.4397], ["Ga", 0.8274, 0.376, 0.502], ["O", 0.0621, 0.7826, 0.8712], ["O", 0.471, 0.6322, 0.614], ["Ga", 0.8895, 0.5699, 0.7168], ["Ga", 0.9522, 0.319, 0.8244], ["Ga", 0.7798, 0.592, 0.8109], ["Ga", 0.374, 0.8673, 0.8056], ["O", 0.1471, 0.1669, 0.6208], ["Ga", 0.1911, 0.2254, 0.7651], ["Ga", 0.3045, 0.4405, 0.8618], ["O", 0.2409, 0.2557, 0.4783], ["Hf", 0.073, 0.9983, 0.6062], ["Ga", 0.3771, 0.6888, 0.724], ["O", 0.6265, 0.8466, 0.7719], ["O", 0.1562, 0.5637, 0.6646], ["Ga", 0.2991, 0.6723, 0.5186], ["O", 0.2467, 0.2926, 0.8738], ["O", 0.2328, 0.969, 0.5856], ["O", 0.1255, 0.9275, 0.6625], ["O", 0.5929, 0.0148, 0.6936], ["O", 0.0305, 0.9181, 0.5449], ["O", 0.8711, 0.3776, 0.9775], ["Ga", 0.1165, 0.2118, 0.9008], ["O", 0.1428, 0.113, 0.8054], ["O", 0.9442, 0.96, 0.8214], ["O", 0.5404, 0.5626, 0.7466], ["O", 0.0055, 0.7121, 0.7992], ["O", 0.7165, 0.4905, 0.5223], ["Hf", 0.068, 0.4082, 0.6687], ["O", 0.824, 0.7362, 0.5542], ["O", 0.5978, 0.4276, 0.668], ["O", 0.413, 0.5463, 0.5222], ["O", 0.1142, 0.609, 0.446], ["Hf", 0.8583, 0.0783, 0.861], ["Ga", 0.6201, 0.1246, 0.9279], ["Ga", 0.2731, 0.1364, 0.8406], ["O", 0.6204, 0.4046, 0.8807], ["Ga", 0.57, 0.2501, 0.5982], ["O", 0.9561, 0.5539, 0.5466], ["O", 0.3792, 0.8016, 0.5423], ["O", 0.6917, 0.9577, 0.5202], ["Ga", 0.1015, 0.5268, 0.575], ["O", 0.7189, 0.7203, 0.4729], ["O", 0.2137, 0.8457, 0.8162], ["O", 0.7184, 0.1714, 0.8868]]}, "definitions": "The barrier for holes is the channel's valence edge less the insulator's, and that for electrons is the insulator's conduction edge less the channel's. By our own rule, the glass's valence edge passes over one filled level for every 20 anions, which in oxides usually puts it 0.2 to 0.7 eV under the highest, and with nitrogen can put it further. Its conduction edge passes over up to as many empty levels that are spread over fewer than ten atoms.", "run_times": ["r²SCAN and HSE06 on the channel's crystal in our DFT code (8 atoms): 44 s on 16 vCPUs (Intel Xeon).", "melt, quench and vibrations of the glass with PET-MAD, 6 runs (117 atoms): 2,492 to 3,789 s each on 4 vCPUs (AMD EPYC).", "r²SCAN relaxation of the glass in our DFT code, 6 runs (117 atoms): 137 to 521 s each on 16 vCPUs (AMD EPYC, Intel Xeon).", "levels of the glass in our DFT code, once with HSE06 and twice with dielectric-dependent PBE0, 6 runs (117 atoms): 489 to 868 s each on 16 vCPUs (AMD EPYC).", "melt and quench of the insulator on the channel with PET-MAD, 10 runs (247 atoms): 598 to 1,613 s each on 16 vCPUs (AMD EPYC, Intel Xeon).", "r²SCAN relaxation of the stack in our DFT code, 10 runs (247 atoms): 286 to 769 s each on 16 vCPUs (Intel Xeon)."]}